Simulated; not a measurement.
{"material": "amorphous SiO₂/largely crystalline HfO₂ with an oxide layer of 50% Be and 50% Y", "family": "dipole layers between amorphous silica and largely crystalline hafnia", "design": {"dopant": "Be", "codopant": "Y", "share": 50}, "added_cations_1e14_per_cm2": {"Be": 3.63, "Y": 3.63}, "method": "Learned potentials made this structure. NEP89 quenched the two films, and PET-MAD relaxed them, and then, with every mass set to 25 u, melted the middle of the stack at 5000 K, held it at 3200 K for 4.5 ps, cooled it to 1400 K in 9 ps and then to 100 K, and relaxed it. r²SCAN at 500 eV (PAW, Γ point, dipole correction) then relaxed it for up to 12 steps, towards 0.12 eV/Å. Atoms tagged 0 stayed where the potentials put them, and those tagged 2 moved as one body. The undoped stacks' and crystalline oxides' values were calculated beforehand in the DFT code, with the same PAW files. A threshold shift is the vacuum step of a blank, which is the same stack with a layer of HfO₂, less this stack's.", "check_against_measurements": "This method missed its check: for six elements, differences between mean shifts were 0.32 V off, where 0.25 was allowed and predicting no change gives 0.44. That supports a large change's direction, and not its size. The other quantities are unchecked. No measured shift was compared for Be. Measured with Y alone, in other stacks: −0.14 V for 0.1 nm of its oxide, and −0.22 V for 0.7 nm (Zheng et al., IEEE Transactions on Electron Devices, 2022).", "limits": "There is no silicon channel, gate metal or fixed charge, and the layer was put at the interface by hand. The potentials have no explicit long-range electrostatics. PET-MAD's energies favour large dipoles more than r²SCAN's do, so it probably exaggerates differences between layers. The slab's free faces can set its gap. The melt's height is fixed by an assumed volume for each oxide, which the added thickness mostly repeats.", "note": "This is one small glass. Its step scatters from glass to glass by 0.6 to 1.2 V, depending on the layer, so only the mean of many is a prediction. A state's shares are as the DFT code divides it among the atoms, and another division would give other shares.", "zero_of_the_shifts": "The blank only adds HfO₂ to HfO₂, which should shift nothing, yet its vacuum step lies 0.26 ± 0.05 V from that of the stack with no layer, for an unknown cause. So the zero of these shifts is unsure by about that much, and those from the blank were mostly more negative than the measured ones. This layer's mean shift is negative from the blank and positive from the stack with no layer, so the calculation doesn't show which way it moves a threshold.", "threshold_shift_of_all_cells_V": {"mean": -0.148, "standard_error": 0.07, "cells": 128, "mean_from_the_stack_with_no_layer": 0.117}, "r2SCAN": {"vacuum_step_hafnia_less_silica_eV": 0.61, "slab_gap_eV": 3.728, "highest_filled_state_shares": {"O": 0.96, "Si": 0.0, "Hf": 0.04, "Be": 0.0, "Y": 0.0}, "lowest_empty_state_shares": {"O": 0.7, "Si": 0.2, "Hf": 0.04, "Be": 0.0, "Y": 0.06}, "threshold_shift_V": -2.232, "largest_force_left_eV_per_angstrom": 0.107, "dopants": {"Be": {"effective_coordination_number": 3.18, "oxygen_bond_angstrom": 1.579, "share_of_its_oxygens_on_Si": 0.0, "share_of_its_oxygens_on_Hf": 0.92}, "Y": {"effective_coordination_number": 5.21, "oxygen_bond_angstrom": 2.27, "share_of_its_oxygens_on_Si": 0.52, "share_of_its_oxygens_on_Hf": 0.65}}, "Si_O_Si_bridges": 42, "oxygens_on_one_Si": 12, "O_O_bonds": 0}, "structure_from_the_learned_potentials": {"cell_angstrom": [10.5, 10.5, 28.0], "elements": "O Si O Si O O O Si Si Si Si O O O O O O O Si O O O O O O O O Si Si O O O Si Si Si Si O O O O O Si O Si Si O O Si O O O Si Si Si O O Si O O O O O O O O O O Si Si O O Si O O O O Hf O Hf O Hf O O O O O O O Hf O O O O Hf O Hf Hf Hf Hf Hf O O O O O O O O Hf Hf O O O O O O O O Hf Hf O O Hf O Hf O O Hf O Hf O Hf O O Hf O Hf O Hf Hf O Hf O O O O Be Y Be O O Be O O O Y O O O Y Be Y", "tags": "111000110111011110001100110111010010110011110001111000000001000001000001122112111111121221121221221122221211112111222112122222222112112122121122111111111111111111", "positions_angstrom": [[9.392, 6.837, 13.891], [3.531, 2.195, 11.788], [6.596, 2.442, 9.809], [8.991, 2.382, 6.161], [5.299, 9.043, 7.06], [9.316, 6.219, 5.075], [5.802, 0.291, 11.202], [9.17, 1.572, 11.152], [4.609, 7.704, 7.643], [2.12, 4.856, 11.369], [5.177, 2.072, 15.359], [1.749, 10.216, 10.052], [9.418, 9.768, 7.422], [10.221, 0.416, 11.598], [6.938, 5.551, 9.383], [0.563, 5.216, 11.774], [4.378, 5.117, 9.297], [3.86, 3.095, 7.948], [1.38, 1.75, 6.52], [6.755, 5.609, 5.067], [2.528, 3.45, 12.184], [5.033, 7.593, 9.234], [10.026, 8.776, 5.074], [5.055, 3.831, 5.808], [5.092, 2.65, 11.974], [8.745, 1.038, 9.67], [8.08, 2.36, 7.515], [5.505, 6.055, 9.843], [8.081, 6.602, 13.006], [8.416, 5.263, 12.054], [10.437, 7.407, 7.273], [10.112, 2.553, 14.748], [5.292, 5.45, 5.741], [2.692, 6.386, 6.092], [2.595, 0.802, 9.229], [8.342, 5.941, 8.701], [6.708, 2.743, 15.266], [9.512, 5.355, 9.642], [0.071, 2.704, 6.433], [8.96, 0.892, 5.456], [2.087, 4.465, 9.756], [0.508, 9.566, 10.927], [9.776, 3.085, 11.082], [9.63, 4.714, 11.148], [9.948, 10.167, 5.924], [8.339, 5.241, 7.26], [8.464, 3.611, 5.242], [7.509, 1.569, 8.78], [7.797, 1.74, 12.053], [0.884, 8.562, 12.085], [2.994, 1.028, 12.777], [4.161, 2.634, 6.426], [5.199, 0.071, 7.575], [8.218, 5.172, 5.641], [0.951, 0.298, 5.922], [2.693, 2.35, 5.754], [10.4, 7.28, 5.642], [2.547, 5.174, 7.185], [3.906, 0.121, 8.553], [10.161, 8.787, 9.728], [8.208, 7.57, 8.541], [5.4, 6.366, 7.108], [3.919, 6.022, 5.058], [6.625, 0.3, 8.283], [1.715, 1.569, 8.083], [3.196, 1.883, 10.259], [4.995, 1.237, 6.449], [9.597, 8.398, 8.272], [3.162, 4.442, 8.513], [3.12, 7.67, 6.986], [1.366, 6.71, 5.24], [6.318, 1.788, 11.308], [5.36, 6.279, 19.254], [1.839, 9.737, 22.938], [1.84, 6.239, 22.942], [0.489, 10.111, 19.32], [3.86, 9.859, 13.764], [1.837, 2.736, 22.939], [6.775, 8.169, 15.655], [3.499, 3.128, 18.948], [4.373, 1.209, 18.771], [5.205, 4.832, 16.466], [2.445, 0.839, 18.238], [7.16, 4.017, 17.871], [1.845, 3.174, 16.804], [4.244, 4.489, 20.929], [4.915, 1.672, 16.915], [9.494, 4.495, 20.928], [2.99, 7.988, 22.514], [5.178, 9.866, 19.263], [9.034, 8.271, 18.071], [9.497, 7.987, 20.929], [3.413, 6.254, 14.588], [2.986, 0.987, 22.511], [6.765, 0.99, 21.125], [1.666, 4.101, 18.633], [0.404, 9.737, 21.409], [5.655, 6.239, 21.413], [4.448, 8.08, 18.666], [9.752, 6.621, 17.203], [9.49, 0.994, 20.926], [1.519, 4.489, 21.124], [9.53, 9.741, 22.877], [9.528, 2.742, 22.878], [5.187, 8.381, 14.428], [9.532, 6.239, 22.884], [3.919, 3.074, 14.893], [0.552, 7.59, 16.061], [1.561, 9.366, 16.439], [5.044, 4.468, 18.509], [6.769, 4.49, 21.123], [7.74, 6.596, 16.522], [0.68, 2.493, 19.312], [5.623, 8.288, 17.166], [4.24, 0.988, 20.928], [7.091, 6.238, 22.942], [4.281, 9.74, 22.886], [4.274, 8.611, 12.202], [4.672, 6.816, 13.164], [8.236, 0.989, 22.51], [2.79, 8.566, 17.736], [4.281, 6.236, 22.882], [8.24, 7.988, 22.513], [1.524, 7.988, 21.123], [2.986, 4.486, 22.513], [7.088, 2.741, 22.94], [6.771, 7.987, 21.124], [5.651, 2.74, 21.412], [7.09, 9.738, 22.939], [9.258, 10.159, 18.419], [8.088, 1.339, 17.892], [5.652, 9.738, 21.413], [7.775, 9.794, 15.483], [0.36, 5.672, 18.598], [0.401, 2.739, 21.41], [2.315, 8.911, 14.59], [8.238, 4.489, 22.512], [1.515, 0.988, 21.122], [3.161, 4.768, 15.838], [0.403, 6.24, 21.413], [5.901, 2.577, 19.288], [7.243, 4.707, 16.03], [4.246, 7.994, 20.932], [4.278, 2.738, 22.881], [1.282, 4.64, 14.77], [5.588, 6.369, 11.39], [7.246, 2.543, 18.407], [8.541, 1.245, 15.67], [10.377, 4.027, 15.248], [2.203, 0.759, 15.667], [3.132, 5.361, 17.783], [1.293, 1.001, 19.342], [2.964, 6.044, 12.013], [5.133, 0.719, 14.484], [6.741, 6.22, 14.007], [1.053, 7.062, 13.716], [9.337, 4.714, 16.135], [7.634, 7.918, 12.172], [10.268, 10.477, 16.756], [6.12, 8.758, 10.975], [2.2, 1.65, 16.929], [1.702, 2.36, 14.242]]}, "structure_after_r2SCAN": {"cell_angstrom": [10.5, 10.5, 28.0], "elements": "O Si O Si O O O Si Si Si Si O O O O O O O Si O O O O O O O O Si Si O O O Si Si Si Si O O O O O Si O Si Si O O Si O O O Si Si Si O O Si O O O O O O O O O O Si Si O O Si O O O O Hf O Hf O Hf O O O O O O O Hf O O O O Hf O Hf Hf Hf Hf Hf O O O O O O O O Hf Hf O O O O O O O O Hf Hf O O Hf O Hf O O Hf O Hf O Hf O O Hf O Hf O Hf Hf O Hf O O O O Be Y Be O O Be O O O Y O O O Y Be Y", "tags": "111000110111011110001100110111010010110011110001111000000001000001000001122112111111121221121221221122221211112111222112122222222112112122121122111111111111111111", "positions_angstrom": [[9.4, 6.894, 13.819], [3.55, 2.249, 11.748], [6.614, 2.473, 9.786], [8.991, 2.382, 6.161], [5.299, 9.043, 7.06], [9.316, 6.219, 5.075], [5.823, 0.341, 11.171], [9.186, 1.599, 11.132], [4.609, 7.704, 7.643], [2.127, 4.908, 11.338], [5.214, 2.182, 15.231], [1.757, 10.236, 10.04], [9.418, 9.768, 7.422], [10.228, 0.439, 11.57], [6.932, 5.549, 9.364], [0.572, 5.247, 11.742], [4.388, 5.11, 9.287], [3.86, 3.095, 7.948], [1.38, 1.75, 6.52], [6.755, 5.609, 5.067], [2.547, 3.502, 12.133], [5.025, 7.592, 9.225], [10.026, 8.776, 5.074], [5.055, 3.831, 5.808], [5.108, 2.712, 11.927], [8.748, 1.046, 9.659], [8.08, 2.36, 7.515], [5.504, 6.059, 9.84], [8.1, 6.639, 12.933], [8.425, 5.272, 12.017], [10.437, 7.407, 7.273], [10.149, 2.667, 14.608], [5.292, 5.45, 5.741], [2.692, 6.386, 6.092], [2.604, 0.819, 9.23], [8.342, 5.941, 8.701], [6.737, 2.859, 15.132], [9.526, 5.37, 9.619], [0.071, 2.704, 6.433], [8.96, 0.892, 5.456], [2.074, 4.491, 9.728], [0.516, 9.59, 10.912], [9.798, 3.106, 11.035], [9.65, 4.732, 11.126], [9.948, 10.167, 5.924], [8.339, 5.241, 7.26], [8.464, 3.611, 5.242], [7.509, 1.571, 8.779], [7.816, 1.796, 12.029], [0.904, 8.592, 12.059], [3.003, 1.082, 12.718], [4.161, 2.634, 6.426], [5.199, 0.071, 7.575], [8.218, 5.172, 5.641], [0.951, 0.298, 5.922], [2.693, 2.35, 5.754], [10.4, 7.28, 5.642], [2.547, 5.174, 7.185], [3.906, 0.121, 8.553], [10.175, 8.799, 9.712], [8.208, 7.57, 8.541], [5.4, 6.366, 7.108], [3.919, 6.022, 5.058], [6.625, 0.3, 8.283], [1.715, 1.569, 8.083], [3.216, 1.924, 10.22], [4.995, 1.237, 6.449], [9.597, 8.398, 8.272], [3.162, 4.442, 8.513], [3.12, 7.67, 6.986], [1.366, 6.71, 5.24], [6.335, 1.835, 11.293], [5.415, 6.385, 19.108], [1.886, 9.846, 22.795], [1.887, 6.348, 22.799], [0.545, 10.209, 19.171], [3.886, 9.938, 13.725], [1.884, 2.845, 22.795], [6.853, 8.296, 15.559], [3.524, 3.22, 18.835], [4.415, 1.304, 18.652], [5.228, 4.956, 16.339], [2.488, 0.92, 18.118], [7.172, 4.125, 17.744], [1.913, 3.253, 16.664], [4.291, 4.598, 20.786], [4.924, 1.797, 16.783], [9.541, 4.603, 20.784], [3.037, 8.096, 22.371], [5.223, 9.978, 19.134], [9.071, 8.426, 17.913], [9.544, 8.095, 20.786], [3.396, 6.374, 14.519], [3.034, 1.096, 22.368], [6.812, 1.098, 20.982], [1.692, 4.2, 18.527], [0.451, 9.846, 21.266], [5.702, 6.347, 21.27], [4.521, 8.188, 18.545], [9.76, 6.731, 17.104], [9.538, 1.102, 20.783], [1.566, 4.598, 20.981], [9.577, 9.85, 22.734], [9.575, 2.85, 22.735], [5.229, 8.47, 14.368], [9.579, 6.347, 22.741], [3.971, 3.193, 14.752], [0.564, 7.706, 15.976], [1.592, 9.479, 16.373], [5.071, 4.569, 18.404], [6.816, 4.599, 20.98], [7.759, 6.7, 16.426], [0.72, 2.583, 19.162], [5.724, 8.464, 17.071], [4.287, 1.097, 20.785], [7.138, 6.347, 22.798], [4.328, 9.848, 22.743], [4.285, 8.669, 12.155], [4.694, 6.889, 13.141], [8.283, 1.098, 22.367], [2.866, 8.656, 17.606], [4.328, 6.345, 22.739], [8.287, 8.097, 22.369], [1.571, 8.097, 20.979], [3.034, 4.595, 22.369], [7.135, 2.849, 22.796], [6.818, 8.096, 20.981], [5.698, 2.849, 21.269], [7.137, 9.846, 22.796], [9.303, 10.308, 18.304], [8.107, 1.455, 17.753], [5.699, 9.846, 21.27], [7.842, 9.912, 15.31], [0.397, 5.782, 18.462], [0.448, 2.848, 21.266], [2.341, 8.992, 14.535], [8.285, 4.598, 22.369], [1.562, 1.097, 20.979], [3.2, 4.856, 15.751], [0.45, 6.348, 21.27], [5.935, 2.669, 19.151], [7.264, 4.819, 15.909], [4.293, 8.103, 20.788], [4.325, 2.847, 22.738], [1.3, 4.756, 14.67], [5.601, 6.396, 11.373], [7.266, 2.653, 18.266], [8.597, 1.356, 15.543], [10.403, 4.139, 15.125], [2.295, 0.836, 15.559], [3.16, 5.451, 17.682], [1.341, 1.101, 19.222], [2.982, 6.098, 11.94], [5.175, 0.825, 14.364], [6.756, 6.281, 13.923], [1.085, 7.133, 13.728], [9.351, 4.806, 16.009], [7.668, 7.935, 12.059], [10.307, 10.629, 16.634], [6.125, 8.806, 10.941], [2.28, 1.738, 16.819], [1.738, 2.456, 14.191]]}, "run_times": ["melt and quench of 2 cells with the learned potential PET-MAD, 64 runs (162 atoms): 2,547 to 5,842 s each on 4 vCPUs (AMD EPYC, Intel Xeon).", "r²SCAN relaxation, 128 runs (162 atoms): 96 to 943 s each on 16 vCPUs (AMD EPYC, Intel Xeon).", "HSE06 single point, 4 runs (162 atoms): 410 to 901 s each on 16 vCPUs (AMD EPYC, Intel Xeon)."]}